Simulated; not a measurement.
{"formula": "K5SbO4F2", "space_group": "Amm2", "property": "Mössbauer parameters", "of": {"nucleus": "121Sb"}, "method": {"name": "r²SCAN", "program": "dft", "known_error": "In our tests its isomer shifts missed 16 measured ones by 0.5 mm/s on average, and its quadrupole couplings missed 83 measured ones of various elements, three of them Sb's, by 10% in the median."}, "notes": ["The parameters are for atoms at rest. Velocities are for the γ ray of 37.13 keV. The coupling is eQVzz, for the ground level's tabulated quadrupole moment Q of −543 mb (Stone, IAEA, INDC(NDS)-0833, 2021).", "The isomer shift is against InSb, from the density at the nucleus by a straight line that is fitted to the measured shifts of 16 sites. In our tests that line put InSb itself at +0.47 mm/s, and not at zero. How well it ranks similar crystals hasn't been tested.", "Spin–orbit coupling is left out, which can move the gradients at and beside Sb. In our tests it moved some heavy elements' by next to nothing, and Bi's in Bi₂Se₃ by over half.", "The remaining notes are on the crystal's structure and ground state.", "The gap in r²SCAN is typically 20 to 30% too narrow, by our tests."], "structure": {"cell": {"a": 7.67, "b": 10.046, "c": 6.266}, "sites": [["K", "2a", 0, 0, 0], ["K", "8f", 0.2565, 0.186, 0.4917], ["Sb", "2b", 0.5, 0, 0.0019], ["O", "4c", 0.3016, 0, 0.1798], ["O", "4e", 0.5, 0.1511, 0.8222], ["F", "4d", 0, 0.207, 0.7585]], "relaxed_in": "r²SCAN", "starting_structure": "a calculated one from the Alexandria database"}, "values": {"sites": {"Sb": {"isomer_shift_mm_per_s": 6.16, "quadrupole_coupling_mm_per_s": 0.72, "Vzz_1e21_V_per_m2": -1.64, "asymmetry": 0.02, "Vzz_axis": "along c"}}}, "ground_state": {"method": "r²SCAN", "program": "dft", "energy_above_hull_meV_per_atom": 30, "magnetic_order": "none"}, "notes_on_the_results": {"notes": ["By Löwdin's projections, Sb's valence shell holds 1.04 s and 1.92 p electrons, of which the p orbital along the axis of Vzz holds 0.63 electrons, and the two across it 0.65 each on average. These counts move charge from anions to cations, so they compare only between sites with like neighbours, and to about 0.03 electron. In our tests an imbalance of under 0.2 electron followed the gradient poorly. In a few test crystals an s electron was worth about −19 mm/s of shift, and a p electron +1."]}, "run_times": {"this_property": ["r²SCAN single point with electric field gradients (12 atoms, 160 k-points): 16 s on 4 vCPUs (Intel Xeon).", "r²SCAN single point (12 atoms, 160 k-points): 21 s on 4 vCPUs (Intel Xeon).", "Together these used 2.5 vCPU-minutes."]}}